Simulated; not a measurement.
{"formula": "Y4MnIn", "space_group": "C2/m", "property": "magnetic ground state among collinear orders", "method": {"name": "r²SCAN", "program": "dft", "known_error": "On metals of V to Ni other than oxides and halides in our tests, it told rightly whether a magnet has a net moment or is an antiferromagnet in 82 of 96, made strong magnets' net moments 14% too large on average, and gave moments to 13 of 22 that have no magnetic order. Its competing phases and elements may have used any of our builds. Put on one zero, their energies agreed within 0.13 meV per atom in nine of ten, but about one magnetic run in fifty ended in another state."}, "notes": ["The moments are spins alone, and a site's is that within a sphere whose radius is about 0.4 of its atom's shortest bond.", "Plain r²SCAN's moments in the antiferromagnetic metals that we tested were about right where the measured ones are large, but 1 to 2 μB too high where those are about 2 μB or less. Plain r²SCAN also gives moments, small or large, to many metals that have no magnetic order."], "caution": "Some of these results are doubtful; see the notes after them.", "structure": {"cell": {"a": 16.897, "b": 5.608, "c": 7.957, "beta": 116.8}, "sites": [["Y", "4i", 0.0229, 0, 0.7224], ["Y", "4i", 0.1712, 0, 0.2197], ["Y", "4i", 0.3504, 0, 0.0888], ["Y", "4i", 0.3904, 0, 0.5915], ["Mn", "4g", 0, 0.2827, 0], ["In", "4i", 0.1969, 0, 0.66]], "relaxed_in": "r²SCAN", "starting_structure": "a calculated one from the Alexandria database"}, "values": {"magnetic_order": "antiferromagnetic", "kind_of_order_is_decided_in_this_method": true, "net_moment_μB_per_formula_unit": 0.0, "site_moments_μB": {"Mn": [3.43, -3.43]}, "list_of_orders": [{"order": "the ground state's order (spins opposed in all of the Mn–Mn pairs at 2.44 Å, all at 3.17 Å, all at 7.96 Å and all at 8.46 Å)", "energy_meV_per_magnetic_atom": -116}, {"order": "spins opposed in all of the Mn–Mn pairs at 2.44 Å, all at 3.17 Å, all at 7.96 Å and none at 8.46 Å", "energy_meV_per_magnetic_atom": -110}, {"order": "spins opposed in all of the Mn–Mn pairs at 2.44 Å, all at 3.17 Å, none at 7.96 Å and all at 8.46 Å", "energy_meV_per_magnetic_atom": -101}, {"order": "spins opposed in all of the Mn–Mn pairs at 2.44 Å, none at 3.17 Å, all at 7.96 Å and half at 8.46 Å", "energy_meV_per_magnetic_atom": -62}, {"order": "parallel spins, with some smaller moments reversed", "energy_meV_per_magnetic_atom": 0}]}, "ground_state": {"method": "r²SCAN", "program": "dft", "energy_above_hull_meV_per_atom": 61}, "notes_on_the_results": {"notes": ["By their coarse meshes of k-points, the list's energies can be several meV off.", "The crystal's relaxation began in space group C2/c with 12 atoms in the primitive cell, and didn't keep that symmetry.", "Spins are opposed in all of the Mn–Mn pairs at 2.44 Å and in all at 3.17 Å.", "This is the lowest state found from 29 collinear starts. The list's distances and energies, per Mn, are from rougher runs with fewer k-points, on one structure close to the final one. With the two compared states relaxed and with the full k-points, this state lies 81 meV per Mn below parallel spins. The list leaves out further states, from −53 up.", "Parallel spins gain 167 meV per Mn by a distortion that changes the crystal's symmetry, to which an opposed order led, and the comparison allows for that."]}}